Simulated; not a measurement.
{"formula": "Ta2TeS3", "space_group": "Imm2", "property": "band gap", "method": {"name": "HSE06, without phonons or spin–orbit coupling", "program": "dft", "known_error": "In our tests HSE06 closed several narrow gaps, of up to 0.3 eV, and an optical one of 0.75 eV. A zero can also be false where the real crystal has a lower symmetry."}, "notes": ["The calculation keeps the crystal's symmetry, so it could miss a gap that needs orbitals or charges to order, or atoms to pair."], "structure": {"cell": {"a": 3.366, "b": 26.246, "c": 5.881}, "sites": [["Ta", "2a", 0, 0, 0], ["Ta", "2b", 0, 0.5, 0.0178], ["Ta", "4d", 0, 0.2506, 0.0116], ["Te", "4d", 0, 0.3267, 0.6814], ["S", "4d", 0, 0.0574, 0.3396], ["S", "4d", 0, 0.1944, 0.678], ["S", "4d", 0, 0.4405, 0.3426]], "relaxed_in": "r²SCAN+rVV10", "starting_structure": "a calculated one, made by putting other elements into a structure from the Materials Project or the Crystallography Open Database and relaxing it with the learned potential PET-OMat"}, "values": {"band_gap_eV": 0.0, "band_gap_with_spin_orbit_eV": null}, "ground_state": {"method": "r²SCAN+rVV10", "program": "dft", "energy_above_hull_meV_per_atom": 66, "band_gap_eV": 0.0, "band_gap_with_spin_orbit_eV": 0.0, "magnetic_order": "none"}, "notes_on_the_results": {"notes": ["HSE06 with spin–orbit coupling wasn't run, since so plain a metal would have no gap with it either."]}, "run_times": {"this_property": ["HSE06 single point with band energies (12 atoms, 64 k-points, bands at 7 k-points): 3.2 min on 16 vCPUs (AMD EPYC).", "HSE06 single point (12 atoms, 64 k-points): 65 s on 16 vCPUs (AMD EPYC).", "Together these used 69 vCPU-minutes."]}}